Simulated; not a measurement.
{"formula": "Ba3InS4Cl", "space_group": "I4/mcm", "property": "electronic permittivity and Born charges", "method": {"name": "HSE06 perturbation theory, with the ions held, on the structure from r²SCAN+rVV10", "program": "dft", "known_error": "In our tests of HSE06 on 19 crystals without moments, the electronic permittivity was typically 2% from the measured one, and at worst 35% too low."}, "notes": ["Those differ slightly, which adds to the error of any difference between the runs, and can by itself fail a check.", "The indices and the reflectance, at normal incidence, hold well below the gap and above the vibrations, and the polarisability is by Clausius and Mossotti's relation. A single permittivity is a mean over directions, and the single index and the reflectance follow from the mean electronic permittivity. The principal indices are listed lowest first, and the birefringence is their spread.", "Tensors have x along a and y in the plane of a and b, and a Born tensor is that of the atom at its site's listed position, with a row for each direction of the field. An element's sites are numbered in the structure's order.", "The structure's stability wasn't tested in HSE06.", "The remaining notes are on the crystal's structure and ground state.", "The gap in r²SCAN+rVV10 is typically 20 to 30% too narrow, by our tests."], "caution": "Some of these results are doubtful; see the notes after them.", "structure": {"cell": {"a": 8.335, "c": 14.435}, "sites": [["Ba", "4a", 0, 0, 0.25], ["Ba", "8h", 0.1533, 0.6533, 0], ["In", "4b", 0, 0.5, 0.25], ["S", "16l", 0.1597, 0.6597, 0.3574], ["Cl", "4c", 0, 0, 0]], "relaxed_in": "r²SCAN+rVV10", "starting_structure": "a measured one from the Crystallography Open Database"}, "values": {"electronic_permittivity": 4.59, "refractive_index": 2.14, "principal_refractive_indices": [2.123, 2.123, 2.182], "birefringence": 0.059, "reflectance_below_the_gap": 0.132, "electronic_polarisability_Å3_per_formula_unit": 32.6, "electronic_permittivity_tensor": [[4.51, 0, 0], [0, 4.51, 0], [0, 0, 4.76]], "born_charges_e": [{"site": "Ba1", "mean": 2.76, "tensor": [[2.92, 0, 0], [0, 2.92, 0], [0, 0, 2.44]]}, {"site": "Ba2", "mean": 2.7, "tensor": [[2.62, 0.32, 0], [0.32, 2.62, 0], [0, 0, 2.87]]}, {"site": "In", "mean": 2.69, "tensor": [[2.47, 0, 0], [0, 2.47, 0], [0, 0, 3.14]]}, {"site": "S", "mean": -2.33, "tensor": [[-2.24, -0.27, -0.31], [-0.27, -2.24, -0.31], [-0.3, -0.3, -2.5]]}, {"site": "Cl", "mean": -1.55, "tensor": [[-1.68, 0.1, 0], [-0.1, -1.68, 0], [0, 0, -1.29]]}]}, "ground_state": {"method": "r²SCAN+rVV10", "program": "dft", "energy_above_hull_meV_per_atom": 0, "magnetic_order": "none"}, "notes_on_the_results": {"notes": ["The field's k-mesh was a little too coarse. So HSE06's response is corrected by two thirds of the change that r²SCAN shows from that mesh to a converged one, since HSE06's electronic permittivity changed by about that share in our tests. Uncorrected, the mean electronic permittivity is 4.51."]}, "run_times": {"this_property": ["HSE06 single point (18 atoms, 9 k-points): 8 s on 16 vCPUs (AMD EPYC).", "HSE06 DFPT permittivity and Born charges with their ground state (18 atoms, 9 k-points): 6.8 min on 32 vCPUs (Intel Xeon).", "r²SCAN DFPT permittivity and Born charges with their ground state (18 atoms, 9 k-points): 2.0 min on 4 vCPUs (Intel Xeon).", "r²SCAN DFPT permittivity and Born charges with their ground state (18 atoms, 16 k-points, further k-points of its own for the field's response): 18 s on 16 vCPUs (Intel Xeon).", "Together these used 3.9 vCPU-hours."]}}